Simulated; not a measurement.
{"subject": "Diffusion of one Zn adatom at a close-packed step of V(110)", "series": ["Adatoms at a close-packed step of V(110), in which the adatom changes", "Zn adatoms at a close-packed step of metals' bcc (110) faces, in which the substrate's metal changes"], "substrate": "The cell has V₈₀ and one adatom, in 10.25 × 11.07 Å at 90°, and is 24.1 Å high. It was cut from the bcc crystal (a = 2.959 Å in PBEsol), with close-packed rows along x, and its lowest 40 atoms are held. The slab is the vicinal (5 4 1) face, whose straight steps have no kinks and lie only four or five rows apart. In PBEsol the slab's moments of over 0.3 μB are all parallel. The clean slab was relaxed in each semilocal method, also from one random shake, which found nothing lower by over 0.02 eV. No other reconstruction was tried, whatever the real face does.", "method": {"PBEsol": "Plane-wave PAW in the DFT code, with a cutoff of 420 eV (the middle of a smooth one), 3 × 3 k-points centred on Γ, Gaussian smearing of 0.15 eV extrapolated to zero, and a dipole correction. Spin is collinear, with a free moment. Each site and saddle is converged to 0.03 eV/Å on DFT's own forces, and each saddle's DFT curvature along its path is negative or nearly zero, unless a doubt says otherwise. Forces had an SCF tolerance of 1e-6 eV an atom, which is looser than the default. Each energy had the default, and the program's search for lower electronic states. In a magnetic slab that search keeps the order of the slab's moments.", "r²SCAN+rVV10": "Converged in the same way at its own lattice constant (+0.6%), with a cutoff of 450 eV. PBEsol's points didn't give its barriers, so it had a search of its own, from those paths.", "RPBE": "Converged in the same way at its own lattice constant (+2.1%), with a cutoff of 420 eV. Its points began at PBEsol's, and it had no search of its own for other sites or paths.", "search": "The learned potential PET-OMat-S v1.0.0 and then PET-MAD-S v1.6.0, corrected to this case's 44 PBEsol points, proposed the structures. From 22 unlike places it found 5 sites and traced 5 paths between sites, and 2 exchanges with one surface atom, of which DFT followed the lowest if it came within about 0.6 eV of the hops. Every energy here is DFT's, but which sites a saddle joins, and the stability of each point in other directions, rest on that corrected potential.", "left_out": "The energies have no zero-point or thermal part, and no spin–orbit coupling. The cell is neutral, and the surface has no defects but those named."}, "known_errors": ["Against 5 measured barriers along steps, r²SCAN+rVV10's median error is 35% (0.27 eV), and against 10 measured Ehrlich–Schwoebel barriers it is 0.15 eV (120% of their mean size), with 0.68 eV the worst. PBEsol's are 39% and 136%, and RPBE's 30% and 98%. Always guessing the median measured value would err by 18% and 0.05 eV (44%), so both miss our marks. It was noticed afterwards that one measured descent probably counts from a trap at the step's brink. Counted so, r²SCAN+rVV10's median error falls to 0.10 eV (85%), which still misses. Real steps have kinks, at which descent can be easier. On flat faces, mostly of metals, r²SCAN+rVV10's barriers have a median error of 26% against 87 measurements, which misses our mark of 20%.", "Against 26 measured adsorption energies of metal atoms, nearly all on metals, r²SCAN+rVV10's median error is 26% (0.53 eV; always guessing the measured median gives 15%), and it binds too strongly in 21. That misses our mark of 10%.", "A harder search from other starts, begun on another potential, was made for 7 random cases of this sort (1 slower one had not ended, and may do worse). It changed none of 27 barriers by over 0.03 eV, and 1 more had a value in only one of the searches. Rearranged structures are only met by chance, and it met one over 0.1 eV below the usual search's lowest in none of those cases.", "In 4 random cases at steps, one more layer with a finer k-mesh and more vacuum changed barriers by a mean of 0.02 eV (4% of their mean size) and at most 0.05 eV, and adsorption energies by a mean of 0.01 eV (1% or less of their mean size) and at most 0.01 eV. It changed one case's Ehrlich–Schwoebel barriers by more, from +0.09 to -0.06 eV by a hop, and from -0.07 to -0.16 by exchange. Wider terraces weren't tried. "], "meanings": "An adsorption energy is from the clean slab and the free atom, and is negative where the atom binds. The terrace's hop runs along the step, between the first and second rows behind the edge's own. A barrier for descending counts from the lowest site at the brink, or from the terrace's if the brink has none. An Ehrlich–Schwoebel barrier is the descent's saddle less that of the terrace's hop. In an exchange the adatom takes the place of an atom of the edge, and pushes it out to the step's foot. Exchange on the terrace and along the foot isn't covered, though on some (100) faces it is the terrace's easier move.", "doubts": ["Some of these results are doubtful; see the notes after them."], "energies_eV": {"barrier for hopping on the terrace": {"PBEsol": 0.094, "r²SCAN+rVV10": 0.18, "RPBE": 0.072}, "barrier for hopping along the step's foot": {"PBEsol": 0.19, "r²SCAN+rVV10": 0.17, "RPBE": 0.147}, "barrier for descending by a hop": {"PBEsol": 0.513, "r²SCAN+rVV10": 0.74, "RPBE": 0.395}, "Ehrlich–Schwoebel barrier, by a hop": {"PBEsol": 0.524, "r²SCAN+rVV10": 0.706, "RPBE": 0.433}, "barrier for descending by exchange": {"PBEsol": 0.473, "r²SCAN+rVV10": 0.452, "RPBE": 0.466}, "Ehrlich–Schwoebel barrier, by exchange": {"PBEsol": 0.484, "r²SCAN+rVV10": 0.418, "RPBE": 0.505}, "energy at the step's foot, from the terrace": {"PBEsol": -0.492, "r²SCAN+rVV10": -0.146, "RPBE": -0.283}, "adsorption energy at the step's foot": {"PBEsol": -2.256, "r²SCAN+rVV10": -2.083, "RPBE": -1.438}}, "agreement_between_methods": ["The barrier for hopping along the step's foot spans 0.043 eV among these 3 methods, or 25% of their mean size.", "The adsorption energy at the step's foot spans 0.818 eV among these 3 methods, or 42% of their mean size.", "Of descent by a hop and descent by exchange, descent by a hop is lower in RPBE, while descent by exchange is lower in PBEsol and r²SCAN+rVV10.", "They agree on the sign of each energy that more than one of them gives."], "rates_per_second": {"about": "At 25, 100, 250 and 400 °C, for crossing one copy of that saddle from the site that its barrier counts from, by transition-state theory with no tunnelling or recrossing. Every method takes PBEsol's prefactors, which treat the adatom alone, on a held slab, as a quantum harmonic oscillator. The prefactors haven't been checked against measurements, and an error of 0.1 eV in a barrier changes a rate 49-fold at 25 °C and 5.6-fold at 400 °C.", "hopping on the terrace": {"prefactor": "1.3e12, 1.3e12, 1.3e12, 1.3e12 (from vibrations of 1.4, 2.4 and 4.7 THz at the site, and 2.3 and 4.9 THz across the saddle)", "note": "The barrier is under 3 kT from 25 °C in RPBE, and from 100 °C in PBEsol. The motion is then no longer by separate hops, and the rate is only a scale.", "PBEsol": "3.5e10, 7.2e10, 1.7e11, 2.7e11", "r²SCAN+rVV10": "1.2e9, 5.0e9, 2.5e10, 6.1e10", "RPBE": "8.2e10, 1.4e11, 2.7e11, 3.9e11", "fastest_over_slowest": "67, 29, 11, 6.4"}, "hopping along the step's foot": {"prefactor": "2.2e12, 2.2e12, 2.2e12, 2.2e12 (from vibrations of 2.1, 3.7 and 4.7 THz at the site, and 3.5 and 4.9 THz across the saddle)", "note": "The barrier is under 3 kT from 400 °C in r²SCAN+rVV10 and RPBE. The motion is then no longer by separate hops, and the rate is only a scale.", "PBEsol": "1.4e9, 6.0e9, 3.2e10, 8.3e10", "r²SCAN+rVV10": "2.9e9, 1.1e10, 5.0e10, 1.2e11", "RPBE": "7.2e9, 2.3e10, 8.4e10, 1.7e11", "fastest_over_slowest": "5.3, 3.8, 2.6, 2.1"}, "descending by a hop": {"prefactor": "2.3e12, 2.3e12, 2.3e12, 2.3e12 (from vibrations of 1.5, 2.4 and 4.7 THz at the site, and 1.8 and 4.0 THz across the saddle)", "PBEsol": "4.9e3, 2.7e5, 2.6e7, 3.3e8", "r²SCAN+rVV10": "7.2e-1, 2.3e2, 1.7e5, 6.6e6", "RPBE": "4.9e5, 1.1e7, 3.6e8, 2.5e9", "fastest_over_slowest": "6.8e5, 4.6e4, 2.1e3, 3.8e2"}, "descending by exchange": {"prefactor": "1.3e12, 1.3e12, 1.3e12, 1.3e12 (assumed to be that for hopping on the terrace, so these rates may be tenfold off or more)", "PBEsol": "1.4e4, 5.5e5, 3.7e7, 3.9e8", "r²SCAN+rVV10": "3.1e4, 1.1e6, 6.0e7, 5.6e8", "RPBE": "1.8e4, 6.9e5, 4.4e7, 4.4e8", "fastest_over_slowest": "2.3, 1.9, 1.6, 1.4"}}, "sites_and_saddles_in_PBEsol": {"terrace site": {"nearest_neighbours_A": "1 V at 2.54, 1 V at 2.58, 1 V at 2.64", "distance_beyond_the_edge's_row_A": -3.79, "height_over_the_edge's_row_A": 2.14, "most_displaced_atom_of_the_slab": "V, by 0.05 Å", "adatom's_Bader_charge_e": -0.21, "adatom's_Hirshfeld_moment_muB_along_the_top_layer's": 0.0, "change_in_the_work_function_eV": -0.24, "atoms_around_the_adatom_A": "Zn 0.00 0.00 0.00; V 1.20 0.58 -2.16; V -0.59 -1.85 -1.69; V -1.42 0.59 -2.14; V 1.95 -1.80 -1.67; V 0.36 2.92 -2.48; V -3.13 -1.81 -1.68; V 0.29 -0.95 -3.87"}, "saddle on the terrace": {"energy_over_the_terrace_site_eV": 0.094, "nearest_neighbours_A": "1 V at 2.47, 1 V at 2.53", "distance_beyond_the_edge's_row_A": -3.6, "height_over_the_edge's_row_A": 2.18, "most_displaced_atom_of_the_slab": "V, by 0.11 Å", "adatom's_Bader_charge_e": -0.19, "adatom's_Hirshfeld_moment_muB_along_the_top_layer's": 0.0, "change_in_the_work_function_eV": -0.27, "adatom's_rough_share_of_the_motion_along_the_path": 0.98, "atoms_around_the_adatom_A": "Zn 0.00 0.00 0.00; V -0.37 0.81 -2.30; V 0.54 -1.69 -1.80; V -2.03 -1.58 -1.71; V 2.21 0.73 -2.14; V -2.91 0.77 -2.20; V 3.08 -1.65 -1.75; V -1.21 -0.76 -3.94"}, "site at the brink": {"energy_over_the_terrace_site_eV": 0.106, "nearest_neighbours_A": "1 V at 2.55, 1 V at 2.56, 1 V at 2.69, 1 V at 2.96", "distance_beyond_the_edge's_row_A": -1.21, "height_over_the_edge's_row_A": 2.1, "most_displaced_atom_of_the_slab": "V, by 0.21 Å", "adatom's_Bader_charge_e": -0.23, "adatom's_Hirshfeld_moment_muB_along_the_top_layer's": 0.0, "change_in_the_work_function_eV": -0.13, "atoms_around_the_adatom_A": "Zn 0.00 0.00 0.00; V -0.55 -1.64 -1.86; V 1.12 0.77 -2.17; V -1.46 0.75 -2.14; V 1.90 -1.48 -1.73; V -3.14 -1.38 -1.78; V 0.26 -0.80 -3.92; V 0.27 3.11 -2.57"}, "saddle of the descent by a hop": {"energy_over_the_terrace_site_eV": 0.619, "nearest_neighbours_A": "1 V at 2.58, 1 V at 2.62", "distance_beyond_the_edge's_row_A": 1.13, "height_over_the_edge's_row_A": 1.99, "most_displaced_atom_of_the_slab": "V, by 0.08 Å", "adatom's_Bader_charge_e": -0.07, "adatom's_Hirshfeld_moment_muB_along_the_top_layer's": 0.0, "change_in_the_work_function_eV": -0.27, "adatom's_rough_share_of_the_motion_along_the_path": 0.97, "atoms_around_the_adatom_A": "Zn 0.00 0.00 0.00; V -1.16 0.75 -2.17; V 1.36 0.72 -2.12; V 0.54 -0.88 -3.74; V 0.50 3.05 -2.47; V -2.03 -0.88 -3.77; V -3.75 0.70 -2.18"}, "saddle of the descent by exchange": {"energy_over_the_terrace_site_eV": 0.578, "nearest_neighbours_A": "1 V at 2.53, 1 V at 2.54, 1 V at 2.63, 1 V at 2.70, 1 V at 2.82, 1 V at 3.00", "distance_beyond_the_edge's_row_A": -0.6, "height_over_the_edge's_row_A": 1.17, "most_displaced_atom_of_the_slab": "V, by 1.54 Å, with its neighbours 1 V at 2.02, 1 V at 2.42 Å", "adatom's_Bader_charge_e": -0.48, "adatom's_Hirshfeld_moment_muB_along_the_top_layer's": 0.02, "change_in_the_work_function_eV": 0.04, "adatom's_rough_share_of_the_motion_along_the_path": 0.16, "atoms_around_the_adatom_A": "Zn 0.00 0.00 0.00; V -0.10 -2.35 -0.95; V -1.15 1.78 -1.41; V 1.59 1.60 -1.34; V 2.39 -0.78 -1.00; V -2.51 -0.65 -1.12; V 0.69 -0.06 -2.92; V -1.87 0.05 -3.14; V -1.04 -2.44 -2.74; V 1.63 -2.42 -2.64; V -3.62 1.60 -1.34"}, "site at the step's foot": {"energy_over_the_terrace_site_eV": -0.492, "nearest_neighbours_A": "1 V at 2.51, 1 V at 2.61, 1 V at 2.64, 1 V at 2.81, 1 V at 2.87, 1 V at 2.93", "distance_beyond_the_edge's_row_A": 2.44, "height_over_the_edge's_row_A": 0.15, "most_displaced_atom_of_the_slab": "V, by 0.16 Å", "adatom's_Bader_charge_e": -0.38, "adatom's_Hirshfeld_moment_muB_along_the_top_layer's": 0.0, "change_in_the_work_function_eV": 0.01, "atoms_around_the_adatom_A": "Zn 0.00 0.00 0.00; V 0.90 0.78 -2.21; V -0.80 -1.73 -1.79; V -0.79 2.46 -0.55; V -1.69 0.72 -2.13; V 1.58 2.34 -0.54; V 1.75 -1.61 -1.71; V 0.03 -0.79 -3.96; V 3.38 0.78 -2.17; V -3.35 -1.61 -1.73; V -3.38 2.23 -0.65; V -0.01 3.16 -2.70"}, "saddle along the step's foot": {"energy_over_the_terrace_site_eV": -0.302, "nearest_neighbours_A": "1 V at 2.47, 1 V at 2.60, 1 V at 2.63", "distance_beyond_the_edge's_row_A": 2.47, "height_over_the_edge's_row_A": 0.22, "most_displaced_atom_of_the_slab": "V, by 0.21 Å", "adatom's_Bader_charge_e": -0.3, "adatom's_Hirshfeld_moment_muB_along_the_top_layer's": 0.0, "change_in_the_work_function_eV": -0.01, "adatom's_rough_share_of_the_motion_along_the_path": 0.95, "atoms_around_the_adatom_A": "Zn 0.00 0.00 0.00; V -0.55 0.78 -2.28; V 0.45 -1.71 -1.90; V 0.32 2.53 -0.66; V 2.03 0.78 -2.17; V -2.10 -1.56 -1.78; V -2.15 2.22 -0.71; V 2.79 2.42 -0.61; V 2.96 -1.61 -1.78; V -3.12 0.79 -2.28"}}, "clean_surface": {"work_function_eV": {"PBEsol": 4.48, "r²SCAN+rVV10": 4.45, "RPBE": 4.24}, "largest_Hirshfeld_moment_of_an_atom_muB": {"PBEsol": 0.64, "r²SCAN+rVV10": 2.31, "RPBE": 1.67}}, "free_atom": {"moment_muB": {"PBEsol": 0.0, "r²SCAN+rVV10": 0.0, "RPBE": 0.0}}, "notes_on_the_results": {"doubts": ["For the terrace site and saddle on the terrace, the program warned in r²SCAN+rVV10 that a lower magnetic order may exist.", "For the terrace site and clean slab, the program warned in RPBE of saddle point.", "For the saddle along the step's foot, the program warned in RPBE that it couldn't confirm the electronic state as the lowest."]}, "run_times": ["r²SCAN+rVV10 relaxation of a bulk metal in the DFT code (1 atoms): 10 s on 8 vCPUs (AMD EPYC).", "r²SCAN+rVV10 relaxation of a clean slab (80 atoms): 12,886 s on 16 vCPUs (AMD EPYC).", "PBEsol relaxation of a bulk metal in the DFT code (1 atoms): 11 s on 8 vCPUs (AMD EPYC).", "PBEsol relaxation of a clean slab, 2 runs (80 atoms): 578 to 2,533 s each on 16 vCPUs (Intel Xeon).", "search for sites and paths on the learned potential PET-OMat-S v1.0.0 (81 atoms): 163 s on 8 vCPUs (Intel Xeon).", "PBEsol single points that steer the search in the DFT code, 10 runs (81 atoms): 13 to 26 s each on one H100.", "search for sites and paths on the learned potential PET-MAD-S v1.6.0, corrected to the DFT points so far, 5 runs (81 atoms): 176 to 2,726 s each on 8 vCPUs (AMD EPYC, Intel Xeon).", "PBEsol points that settle a minimum, and its search for lower states, in the DFT code, 3 runs (81 atoms): 52 to 60 s each on one H100.", "PBEsol points that settle a saddle, and its search for lower states, in the DFT code, 4 runs (81 atoms): 47 to 108 s each on one H100.", "PBEsol single point of a clean slab, with the search for lower states, in the DFT code (80 atoms): 1,131 s on 16 vCPUs (Intel Xeon 6975P-C).", "PBEsol states of a free atom in the DFT code (1 atoms): 11 s on 8 vCPUs (AMD EPYC).", "PBEsol single points for the adatom's vibrations in the DFT code, 6 runs (81 atoms): 31 to 42 s each on one H100.", "r²SCAN+rVV10 single point of a clean slab, with the search for lower states, in the DFT code (80 atoms): 1,281 s on 16 vCPUs (AMD EPYC 9755).", "r²SCAN+rVV10 states of a free atom in the DFT code (1 atoms): 23 s on 8 vCPUs (AMD EPYC).", "r²SCAN+rVV10 points that settle a minimum, and its search for lower states, in the DFT code, 6 runs (81 atoms): 76 to 249 s each on one H100.", "r²SCAN+rVV10 points that settle a saddle, and its search for lower states, in the DFT code, 9 runs (81 atoms): 65 to 178 s each on one H100.", "r²SCAN+rVV10 single points that steer the search in the DFT code, 15 runs (81 atoms): 21 to 45 s each on one H100.", "search for sites and paths on the learned potential PET-MAD-S v1.6.0, corrected to the DFT points so far, 3 runs (81 atoms): 367 to 1,045 s each on 16 vCPUs (AMD EPYC, Intel Xeon).", "RPBE relaxation of a bulk metal in the DFT code (1 atoms): 10 s on 8 vCPUs (AMD EPYC).", "RPBE relaxation of a clean slab, 2 runs (80 atoms): 607 to 1,824 s each on 16 vCPUs (AMD EPYC 9755, Intel Xeon 6975P-C).", "RPBE single point of a clean slab, with the search for lower states, in the DFT code (80 atoms): 1,165 s on 16 vCPUs (Intel Xeon 6975P-C).", "RPBE states of a free atom in the DFT code (1 atoms): 7 s on 8 vCPUs (AMD EPYC).", "RPBE points that settle a minimum, and its search for lower states, in the DFT code, 3 runs (81 atoms): 86 to 207 s each on one H100.", "RPBE points that settle a saddle, and its search for lower states, in the DFT code, 4 runs (81 atoms): 75 to 158 s each on one H100."]}